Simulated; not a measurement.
{"title": "SiH₂* → SiH* + H*, bridging the two atoms of one dimer (Ge and Ge) on Ge(001)-2×1", "sort": "decomposition of an adsorbed fragment", "process": "epitaxy on Ge from the vapour, or its doping, pretreatment or contamination", "equation": "SiH₂* → SiH* + H*", "surface": "Ge(001)-2×1: rows of dimers, eight to a cell. It is clean but for the reacting site. The site is the two atoms of one dimer (Ge and Ge), which the group bridges. In the equation, * marks a group on the surface.", "series": [{"series": "decomposition of an adsorbed fragment, as the crystal changes (reaction: SiH₂* → SiH* + H*; face: (001)-2×1; cover of the other sites: none; site: the two atoms of one dimer, bridged)", "what_changes": "the crystal", "here": "Ge, bridging the two atoms of one dimer (Ge and Ge)"}, {"series": "decomposition of an adsorbed fragment, as the reaction changes (crystal: Ge; face: (001)-2×1; cover of the other sites: none; bridging the two atoms of one dimer (Ge and Ge))", "what_changes": "the reaction", "here": "SiH₂* → SiH* + H*"}, {"series": "decomposition of an adsorbed fragment, as the site changes (reaction: SiH₂* → SiH* + H*; crystal: Ge; face: (001)-2×1; cover of the other sites: none)", "what_changes": "the site", "here": "bridging the two atoms of one dimer (Ge and Ge)"}, {"series": "decomposition of an adsorbed fragment, as the site's atoms change (reaction: SiH₂* → SiH* + H*; crystal: Ge; face: (001)-2×1; cover of the other sites: none; site: the two atoms of one dimer, bridged)", "what_changes": "the site's atoms", "here": "bridging the two atoms of one dimer (Ge and Ge)"}, {"series": "decomposition of an adsorbed fragment, as the strain changes (reaction: SiH₂* → SiH* + H*; crystal: Ge; face: (001)-2×1; cover of the other sites: none; bridging the two atoms of one dimer (Ge and Ge))", "what_changes": "the strain", "here": "none"}], "method": {"slab": "The slab has 7 atomic layers, and was built at the bulk's r²SCAN+rVV10 lattice constants. Its lowest two layers are held, as is the underside's ending of H. The top's reconstruction and cover were chosen, and weren't tested against others. For this record DFT relaxed all but the 64 held atoms of the slab's 147 (Ge₁₁₂SiH₃₄), in a periodic cell of 16.00 by 16.00 Å at 90° (2.56 nm²) that is 25 Å high.", "dft": "Plane-wave PAW DFT in our DFT code, with a cutoff of 510 eV (around which the plane waves fade out), the single k-point (0.25, 0.25), Gaussian smearing of 0.02 eV and a dipole correction. Structures were converged on r²SCAN+rVV10's own forces, to 0.03 eV/Å unless a doubt says otherwise, by our optimiser, in which a learned potential only chooses the next point. Each energy is then a single point with a search for lower electronic states, magnetic ones included. The values in HSE06-D3(BJ), rev-vdW-DF2 and RPBE are such single points on r²SCAN+rVV10's structures, and not those methods' own minima or saddles. RPBE has no dispersion term, so can put a state that dispersion binds, as it does a large adsorbed molecule, far too high.", "search": "Paths were searched with the potential PET-MAD (PET-MAD-S 1.6, learned from r²SCAN without spin), with D3(BJ) added. From 4 choices of reacting atoms it relaxed 98 poses with the bonds half made, tried to climb from 4 of them to saddles, and drove the bonds from 10 other starts, and found 12 paths, repeats included. 2 of the lowest paths were then tried in DFT. The record gives one that runs downhill from the gas if there is one, and otherwise the lowest, preferring those without side reactions. Each saddle has a negative curvature in DFT, and was followed down on both sides. A lower path, or another reaction altogether, may exist.", "zero_point_terms": "They are harmonic, from the vibrations of 9 atoms at and around the reacting bonds, with all the others held. Each is for r²SCAN+rVV10's own states, and needn't suit a method whose value is between others.", "warnings": "The optimiser's points go through the program's interface for dynamics, which can warn of a trajectory's energy whenever the search jumps to an unrelated structure. A real change of electronic state at a given structure shows against its single point, and is then listed as a doubt."}, "known_errors": ["This sort of step missed our check against measurements. Against a barrier that we estimated from the measured lifetime of SiH₃ on Si(001) and an assumed prefactor, with zero-point terms added and the lowest of our mechanisms, r²SCAN+rVV10 was 0.34 eV too low (36% of its size). On the same structures the error was 0.34 eV (37%) in HSE06-D3(BJ), 0.53 eV (56%) in rev-vdW-DF2, 0.40 eV (43%) in RPBE.", "In 94 random steps of this kind, a second search with two to four times the tries found a path more than 0.1 eV lower, or one with no barrier, in 6, where barriers averaged 1.0 eV. Six slower ones hadn't ended, and neither search can find a mechanism that wasn't among its routes.", "On our structures, mostly of non-metals, VASP's single points repeated 133 of r²SCAN+rVV10's barriers to 0.008 eV on average (1% of their mean size), and 159 reaction energies to 0.012 eV (1%). A finer k-mesh moved such values by under 0.01 eV on average (under 1%), and by 0.17 eV at most.", "Energies are electronic ones, extrapolated to no smearing, with no zero-point, thermal or entropy terms and no spin–orbit coupling. They hold for this slab and coverage, and the slab's size wasn't varied for this case."], "reacting_bonds": {"site_and_mechanism": "the group's H moves to a surface Ge atom that is two bonds from its site", "bonds_to_form": ["H147–Ge7"], "bonds_to_break": ["Si145–H147"]}, "outcome": "One saddle was found on the path.", "values": [{"quantity": "barrier", "definition": "The energy of the saddle less that of the surface before the step.", "eV": {"r²SCAN+rVV10": 1.35, "HSE06-D3(BJ)": 1.48, "rev-vdW-DF2": 1.17, "RPBE": 1.27}, "agreement": "The slab's 3 methods with dispersion span 0.31 eV, or 23% of r²SCAN+rVV10's value.", "zero_point_term_to_add_eV": {"r²SCAN+rVV10": -0.11}}, {"quantity": "reverse barrier", "definition": "The energy of the saddle less that of the path's end.", "eV": {"r²SCAN+rVV10": 1.04, "HSE06-D3(BJ)": 1.17, "rev-vdW-DF2": 0.94, "RPBE": 0.94}, "agreement": "The slab's 3 methods with dispersion span 0.23 eV, or 22% of r²SCAN+rVV10's value.", "zero_point_term_to_add_eV": {"r²SCAN+rVV10": -0.09}}, {"quantity": "reaction energy", "definition": "The energy of the path's end less that of the surface before the step. It's negative where the step releases energy. The product is the minimum in which this path ends, and may not be the lowest.", "eV": {"r²SCAN+rVV10": 0.31, "HSE06-D3(BJ)": 0.32, "rev-vdW-DF2": 0.23, "RPBE": 0.33}, "agreement": "The slab's 3 methods with dispersion agree on the sign, and span 0.09 eV, or 29% of r²SCAN+rVV10's value. RPBE, without dispersion, has the same sign as r²SCAN+rVV10.", "zero_point_term_to_add_eV": {"r²SCAN+rVV10": -0.02}}], "rate_constants": {"about": "log₁₀ of rates in s⁻¹ over one saddle at one site, by harmonic transition-state theory. Each takes its method's energies, and r²SCAN+rVV10's quantum vibrations of the atoms that the zero-point terms cover, with those under 50 cm⁻¹ raised to that. The spread is that of the methods with dispersion. It isn't the whole error, since tunnelling, other paths, anharmonic motion and the other atoms' entropy are left out. None is given where a barrier is too low for the theory, or from a molecule that the method binds by under 3kT. They haven't been checked against measurements, and aren't rates of growth or etching.", "tables": [{"of": "From the surface before the step over the saddle.", "rates": [{"celsius": 300, "log10_per_second": {"r²SCAN+rVV10": 1.7, "HSE06-D3(BJ)": 0.6, "rev-vdW-DF2": 3.4, "RPBE": 2.5}, "spread_in_decades": 2.8}, {"celsius": 400, "log10_per_second": {"r²SCAN+rVV10": 3.4, "HSE06-D3(BJ)": 2.4, "rev-vdW-DF2": 4.8, "RPBE": 4.0}, "spread_in_decades": 2.4}, {"celsius": 500, "log10_per_second": {"r²SCAN+rVV10": 4.7, "HSE06-D3(BJ)": 3.8, "rev-vdW-DF2": 5.9, "RPBE": 5.2}, "spread_in_decades": 2.1}]}, {"of": "Backwards from the path's end over the saddle.", "rates": [{"celsius": 300, "log10_per_second": {"r²SCAN+rVV10": 4.7, "HSE06-D3(BJ)": 3.6, "rev-vdW-DF2": 5.6, "RPBE": 5.6}, "spread_in_decades": 2.0}, {"celsius": 400, "log10_per_second": {"r²SCAN+rVV10": 6.0, "HSE06-D3(BJ)": 5.1, "rev-vdW-DF2": 6.8, "RPBE": 6.7}, "spread_in_decades": 1.7}, {"celsius": 500, "log10_per_second": {"r²SCAN+rVV10": 7.0, "HSE06-D3(BJ)": 6.1, "rev-vdW-DF2": 7.6, "RPBE": 7.6}, "spread_in_decades": 1.5}]}]}, "notes": ["A separate search over sites and conformers found no product of this equation alone that lies more than 0.05 eV below this path's."], "states": {"about": "All of these are r²SCAN+rVV10's, unless a key names another method. An atom's number is its place in the cell, and a bonded neighbour is any atom within about 1.3 times the sum of the covalent radii, which at a saddle can be a mere contact. Energies count from the surface before the step, with any arriving gas far away. An imaginary wavenumber is from DFT's curvature along a direction that the optimiser's model gave, so its size is a lower limit. Stiff vibrations are the harmonic ones above 1300 cm⁻¹, of the atoms around the reacting bonds alone. Bader's charges are left out where their basins were doubtful, and on a slab with covalent bonds between like atoms, where their signs can mislead. Löwdin's are on another scale, and are too positive by the electrons that their orbitals miss, as their mean shows. A slab's gap and edges are those of the whole thin slab at its k-points, surface states and underside included, so they aren't the material's own. Those points omit Γ, so they can overstate even the slab's gap, and serve only to compare states. The dipole is the whole cell's, and is positive where its positive end is on top.", "in_order": [{"state": "the surface before the step", "is": "a minimum", "energy_eV": 0.0, "lengths_Å": {"H147–Ge7": 4.31, "Si145–H147": 1.48}, "stiff_vibrations_per_cm": [2188, 2215], "bonded_neighbours_Å": {"Ge7": "Ge19 2.44, Ge23 2.44, Ge8 2.52", "Si145": "H147 1.48, H146 1.48, Ge11 2.36, Ge12 2.37", "H147": "Si145 1.48"}, "loewdin_charges_e": {"Ge7": 0.2, "Si145": 0.39, "H147": -0.04, "mean of all atoms": 0.03}, "gap_eV": {"r²SCAN+rVV10": 0.66, "HSE06-D3(BJ)": 1.01}, "band_edges_from_the_vacuum_eV": {"r²SCAN+rVV10": {"highest_filled": -4.99, "lowest_empty": -4.33}, "HSE06-D3(BJ)": {"highest_filled": -5.09, "lowest_empty": -4.09}}, "dipole_e_Å": -0.01}, {"state": "the path's start", "is": "a minimum", "energy_eV": 0.0, "lengths_Å": {"H147–Ge7": 4.25, "Si145–H147": 1.49}}, {"state": "the saddle", "is": "a saddle", "energy_eV": 1.35, "lengths_Å": {"H147–Ge7": 1.73, "Si145–H147": 2.11}, "angles_deg": {"Si145–H147–Ge7": 132}, "imaginary_wavenumber_per_cm": 819, "stiff_vibrations_per_cm": [2058], "bonded_neighbours_Å": {"Ge7": "H147 1.73, Ge23 2.46, Ge19 2.53, Ge8 2.58", "Si145": "H146 1.51, Ge11 2.34, Ge12 2.43", "H147": "Ge7 1.73"}, "loewdin_charges_e": {"Ge7": 0.08, "Si145": 0.25, "H147": -0.03, "mean of all atoms": 0.03}, "gap_eV": {"r²SCAN+rVV10": 0.55, "HSE06-D3(BJ)": 0.8}, "dipole_e_Å": -0.11}, {"state": "the path's end", "is": "a minimum", "energy_eV": 0.31, "lengths_Å": {"H147–Ge7": 1.54, "Si145–H147": 4.64}, "stiff_vibrations_per_cm": [2028, 2038], "bonded_neighbours_Å": {"Ge7": "H147 1.54, Ge23 2.45, Ge19 2.46, Ge8 2.58", "Si145": "H146 1.51, Ge11 2.33, Ge12 2.35", "H147": "Ge7 1.54"}, "loewdin_charges_e": {"Ge7": 0.08, "Si145": 0.12, "H147": -0.02, "mean of all atoms": 0.03}, "gap_eV": {"r²SCAN+rVV10": 0.67, "HSE06-D3(BJ)": 0.95}, "dipole_e_Å": -0.18}]}, "structures": {"about": "Positions in Å of the reacting groups and the atoms that hold them, with the vacuum along +z. The slab is periodic in its plane, so two bonded atoms may be printed a cell apart. The minima and saddles are r²SCAN+rVV10's.", "the path's start": "Ge7 9.05 3.94 14.96; Ge8 11.44 3.99 15.76; Ge11 8.78 8.00 15.27; Ge12 11.38 8.00 15.23; Ge19 8.10 1.86 14.13; Ge23 8.10 5.99 14.07; Si145 10.10 7.97 17.22; H146 10.06 9.17 18.10; H147 10.06 6.71 18.01", "the saddle": "Ge7 8.97 4.21 15.34; Ge8 11.52 4.07 15.69; Ge11 8.56 7.96 15.13; Ge12 11.29 7.86 15.17; Ge19 8.12 2.07 14.29; Ge23 8.10 5.97 13.87; Si145 9.79 7.20 16.97; H146 9.72 8.20 18.10; H147 8.93 5.30 16.68", "the path's end": "Ge7 8.83 3.97 15.37; Ge8 11.38 4.04 15.79; Ge11 8.57 7.97 15.23; Ge12 11.52 8.00 15.13; Ge19 8.13 1.95 14.15; Ge23 8.08 5.90 14.05; Si145 10.08 8.23 16.98; H146 10.03 9.74 17.05; H147 8.09 4.04 16.73"}, "run_times": ["relaxations with the learned potential PET-MAD and D3(BJ) (147 atoms): 42 s on 8 vCPUs (Intel Xeon).", "r²SCAN+rVV10 relaxation in our DFT code, with the learned potential PET-MAD choosing the steps, 10 runs (147 to 149 atoms): 132 to 749 s each on 16 vCPUs (AMD EPYC, Intel Xeon).", "r²SCAN+rVV10 single point in our DFT code, with a search for lower electronic states, 11 runs (147 atoms): 301 to 1,387 s each on 16 vCPUs (AMD EPYC, AMD EPYC 9755, Intel Xeon).", "search for the step's paths with the learned potential PET-MAD and D3(BJ) (147 atoms): 791 s on 16 vCPUs (AMD EPYC).", "r²SCAN+rVV10 search for saddles and their ends in our DFT code, with the learned potential PET-MAD choosing the steps (147 atoms): 2,859 s on 16 vCPUs (AMD EPYC).", "rev-vdW-DF2 single point in our DFT code, with a search for lower electronic states (147 atoms): 257 s on 16 vCPUs (AMD EPYC).", "RPBE single point in our DFT code, with a search for lower electronic states (147 atoms): 242 s on 16 vCPUs (AMD EPYC).", "HSE06-D3(BJ) single point in our DFT code, with a search for lower electronic states (147 atoms): 37 s on one H200.", "rev-vdW-DF2 single points on 2 structures in our DFT code, with a search for lower electronic states (147 atoms): 551 s on 16 vCPUs (AMD EPYC).", "RPBE single points on 2 structures in our DFT code, with a search for lower electronic states (147 atoms): 414 s on 16 vCPUs (Intel Xeon).", "HSE06-D3(BJ) single points on 2 structures in our DFT code, with a search for lower electronic states (147 atoms): 72 s on one H200.", "r²SCAN+rVV10 force constants by finite differences in our DFT code, 3 runs (147 atoms): 1,741 to 2,333 s each on 16 vCPUs (AMD EPYC).", "search for the lowest product with the learned potential PET-MAD and D3(BJ) (147 atoms): 361 s on 16 vCPUs (Intel Xeon)."]}